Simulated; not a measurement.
{"formula": "Al3Si2O7(OH)3", "space_group": "P-1", "property": "spin–orbit splittings at the band edges", "method": {"name": "r²SCAN with spin–orbit coupling", "program": "dft", "known_error": "In our tests on 11 semiconductors with no atom heavier than tellurium, r²SCAN's split-off energies were typically 5% under the measured ones (in Carrier and Wei, arXiv:cond-mat/0403409), while its gaps are usually too narrow, and its spin splittings have had only one test against measurement (Sakano et al., arXiv:1205.3005)."}, "notes": ["The bands, and so the gap, were made self-consistent with spin–orbit coupling, with no atom moved.", "The crystal has an inversion, which with time reversal keeps every level twofold, so no band's spins are split.", "Coordinates of k are in the reciprocal axes of the conventional cell.", "The remaining notes are on the crystal's structure and ground state.", "The gap in r²SCAN is typically 20 to 30% too narrow, by our tests."], "values": {"r²SCAN_gap_without_the_coupling_eV": 6.53, "r²SCAN_gap_with_the_coupling_eV": 6.53, "valence_top_at": "zone-boundary point k = (0.5, 0.5, 0.5)", "conduction_bottom_at": "Γ", "valence_spin_splitting_meV": 0, "valence_spin_splitting_coefficient_α_eV_Å": 0, "conduction_spin_splitting_meV": 0, "conduction_spin_splitting_coefficient_α_eV_Å": 0}, "structure": {"cell": {"a": 6.096, "b": 7.276, "c": 7.722, "alpha": 64.41, "beta": 88.66, "gamma": 87.02}, "sites": [["Al", "2i", 0.1472, 0.1512, 0.3963], ["Al", "2i", 0.2849, 0.2526, 0.0082], ["Al", "2i", 0.3519, 0.3489, 0.6059], ["H", "2i", 0.1108, 0.5017, 0.1292], ["H", "2i", 0.1979, 0.7668, 0.0127], ["H", "2i", 0.3804, 0.996, 0.8688], ["Si", "2i", 0.1413, 0.7781, 0.2944], ["Si", "2i", 0.3655, 0.7258, 0.7102], ["O", "2i", 0.0697, 0.756, 0.0983], ["O", "2i", 0.0716, 0.282, 0.5636], ["O", "2i", 0.1387, 0.3609, 0.153], ["O", "2i", 0.1587, 0.888, 0.6035], ["O", "2i", 0.2115, 0.011, 0.232], ["O", "2i", 0.2968, 0.4902, 0.772], ["O", "2i", 0.3418, 0.6105, 0.3976], ["O", "2i", 0.3601, 0.1381, 0.8473], ["O", "2i", 0.4265, 0.2174, 0.4404], ["O", "2i", 0.4336, 0.7526, 0.8999]], "relaxed_in": "r²SCAN", "starting_structure": "a measured one from the Crystallography Open Database"}, "ground_state": {"method": "r²SCAN", "program": "dft", "energy_above_hull_meV_per_atom": 11, "magnetic_order": "none"}, "notes_on_the_results": {"notes": ["Without the coupling, neither edge is a threefold level that lies clear of the other bands, so no split-off energy is given.", "The remaining notes are on the crystal's structure and ground state.", "The crystal's relaxation began in space group P1 with 36 atoms in the primitive cell, and ended within 0.03 Å of the higher symmetry of space group P-1."]}, "run_times": {"this_property": ["r²SCAN+SOC single point with band energies (36 atoms, 36 k-points, with a search for the band edges over many further k-points): 39 s on 16 vCPUs (AMD EPYC)."]}}